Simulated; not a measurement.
{"formula": "IrBi4", "space_group": "I4_1/a", "property": "Bader charges", "method": {"name": "r²SCAN+rVV10, with Bader's analysis of the density", "program": "our DFT code", "known_error": "In our tests on over 100 crystals, our DFT code's and VASP's mean charges of an element differed by 0.01 e in the median, and by about 0.3 e at most, in perchlorates, where our DFT code's match a calculation with all the electrons."}, "notes": ["A Bader charge is not an oxidation state: in a salt it's usually smaller, and in an alloy it also counts how the atoms share the space.", "Our own script averages the atoms' charges, and gives any maximum of the density on a bond between two like atoms of a non-metal or metalloid to those atoms.", "Electrons between the atoms, as in an electride, count as an atom's unless the density has a maximum there.", "The values leave out spin–orbit coupling."], "caution": "The crystal's structure or ground state is in some doubt; see the notes after the results.", "values": {"mean_charges_e": {"Ir": -0.98, "Bi": 0.24}, "mean_basin_volumes_Å3": {"Ir": 22.8, "Bi": 29.4}}, "structure": {"origin_choice": 2, "cell": {"a": 6.561, "c": 13.06}, "sites": [["Ir", "4a", 0, 0.25, 0.125], ["Bi", "16f", 0.1853, 0.0082, 0.2828]], "relaxed_in": "r²SCAN+rVV10", "starting_structure": "a calculated one from the Alexandria database"}, "ground_state": {"method": "r²SCAN+rVV10", "program": "our DFT code", "energy_above_hull_meV_per_atom": 124, "magnetic_order": "none"}, "notes_on_the_results": {"notes": ["The remaining notes are on the crystal's structure and ground state.", "Another structure of this formula, a measured one (COD 4341380) in space group R-3m, lies 58 meV per atom below the crystal."]}, "run_times": {"this_property": ["Our DFT code, r²SCAN+rVV10 single point with Bader charges (10 atoms, 432 k-points): 39 s on 16 vCPUs (Intel Xeon)."]}}